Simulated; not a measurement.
{"formula": "Zr3NbZn4", "space_group": "P4/mmm", "property": "orbital make-up of the electronic states", "method": {"name": "r²SCAN, with Löwdin's projections of the states", "program": "our DFT code", "known_error": "In our tests on 61 crystals, our DFT code and VASP agreed within 0.05 eV on a centre and 1 point on a share nine times in ten, but another choice of orbitals often changes a share by 10 to 60% of itself, and typically moves a centre by 0.1 eV, or by 0.3 for an early metal's d and 0.7 for a metal's p."}, "notes": ["Our DFT code projects the states on free atoms' orbitals, made orthogonal by Löwdin's method, and our own script averages over energy, so counts and shares are approximate.", "A shell's centre is the mean energy of the middle 80% of its filled states, over all its element's atoms, and its marks are the means around their 10% and 90% points. Its count includes its share of the bonds, so a formally empty shell has one too.", "In our tests against measurement (in arXiv:1505.05245 and arXiv:2007.11150), r²SCAN put the d states of Zn and Cd 1.6 to 3.2 eV too high.", "Energies are from the Fermi level, and states are counted down to −17 eV. A shell may have gaps between its marks, so its centre is a mean and needn't be a level. Weight in a distant band can pull a mark far out, and the centre too.", "Densities of states are of both spins, and are converged to about 5%, except beside narrow peaks and in dips. Those at the Fermi level are averaged over about 0.1 eV, so beside a steep edge they take in its tail.", "The rest of the states lies in shells that aren't named, such as most elements' outer s, or in no orbital, as between the atoms. Most metals' empty p shells aren't projected on, so their neighbours' counts and shares take in part of that weight."], "caution": "The crystal's structure or ground state is in some doubt; see the notes after the results.", "values": {"filled_shells": {"Zr 4d": {"electrons_per_atom": 3.5, "centre_eV": -1.78, "lower_mark_eV": -5.0, "upper_mark_eV": -0.4}, "Nb 4d": {"electrons_per_atom": 4.8, "centre_eV": -1.92, "lower_mark_eV": -5.2, "upper_mark_eV": -0.4}, "Zn 3d": {"electrons_per_atom": 9.9, "centre_eV": -7.34, "lower_mark_eV": -7.6, "upper_mark_eV": -7.1}}, "states_at_the_fermi_level_per_eV_per_atom": 0.31, "mean_states_per_eV_per_atom_in_ranges_from_the_fermi_level": {"−1.5 to 0 eV": 0.78, "−0.3 to 0 eV": 0.43, "0 to 0.3 eV": 0.47, "0 to 1.5 eV": 0.68}, "shares_at_the_fermi_level_percent": {"Zr 4d": 53, "Nb 4d": 29, "Zn 3d": 1, "the rest": 17}, "states_at_the_fermi_level_per_eV_per_atom_of_its_element": {"Zr 4d": 0.44, "Nb 4d": 0.73, "Zn 3d": 0.006}}, "structure": {"cell": {"a": 3.37, "c": 12.511}, "sites": [["Zr", "1a", 0, 0, 0], ["Zr", "2g", 0, 0, 0.2601], ["Nb", "1b", 0, 0, 0.5], ["Zn", "2h", 0.5, 0.5, 0.1305], ["Zn", "2h", 0.5, 0.5, 0.3875]], "relaxed_in": "r²SCAN", "starting_structure": "a calculated one from the Alexandria database"}, "ground_state": {"method": "r²SCAN", "program": "our DFT code", "energy_above_hull_meV_per_atom": 87, "magnetic_order": "antiferromagnetic"}, "notes_on_the_results": {"notes": ["Within 1.5 eV of the Fermi level the density of states, per eV and atom and averaged over about 0.1 eV, is highest (1.02) at −0.75 eV. It stays above half of that from −2.48 to −0.18 eV, which reaches beyond those 1.5 eV. Within 1.5 eV of the Fermi level it is lowest (0.31) at −0.05 eV.", "The remaining notes are on the crystal's structure and ground state.", "Only some starts reach its moments, and DFT often gives such a metal moments that the real one lacks, so this one's may not be real."]}, "run_times": {"this_property": ["Our DFT code, r²SCAN single point with density of states (32 atoms, 8×8×8 k-mesh, 14×14×14 k-mesh for the density of states, spin-polarised): 7.5 min on 16 vCPUs (AMD EPYC)."]}}